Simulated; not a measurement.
{"formula": "ScCo2CP", "space_group": "Cmcm", "property": "band gap", "method": {"name": "HSE06, without phonons or spin–orbit coupling", "program": "dft", "known_error": "In our tests HSE06 closed several narrow gaps, of up to 0.3 eV, and an optical one of 0.75 eV. A zero can also be false where the real crystal has a lower symmetry."}, "notes": ["The run keeps the crystal's symmetry, so it could miss a gap that needs orbitals or charges to order.", "The remaining notes are on the crystal's structure and ground state.", "r²SCAN puts the magnetic metals Cr, Fe and Co too low in energy beside many of their compounds, so one that has been made can seem unstable, most of all where that element is among its competing phases."], "caution": "Some of these results are doubtful; see the notes after them.", "values": {"band_gap_eV": 0.0, "sizes_of_the_largest_moments_within_atomic_spheres_μB": {"Co": 0.74}}, "structure": {"cell": {"a": 3.461, "b": 10.409, "c": 6.409}, "sites": [["Sc", "4c", 0, 0.4643, 0.25], ["Co", "8f", 0, 0.1651, 0.053], ["C", "4a", 0, 0, 0], ["P", "4c", 0, 0.7339, 0.25]], "relaxed_in": "r²SCAN", "starting_structure": "a calculated one, made by putting other elements into a structure from the Materials Project or the Crystallography Open Database and relaxing it with the learned potential PET-OMat"}, "ground_state": {"method": "r²SCAN", "program": "dft", "energy_above_hull_meV_per_atom": 50, "band_gap_eV": 0.0, "magnetic_order": "ferromagnetic", "kind_of_order_is_decided_in_this_method": false}, "notes_on_the_results": {"notes": ["Neither spin has a gap at the Fermi level in HSE06.", "HSE06's run for the gap ends with other moments than the ground state's: the net moment per formula unit goes from 0.51 to 1.51 μB.", "The remaining notes are on the crystal's structure and ground state.", "The magnetic order is undecided, since the lowest states are too close to rank with confidence. DFT often gives a metal weak moments that the real one lacks, so this one's may not be real."]}, "run_times": {"this_property": ["HSE06 single point with band energies (10 atoms, 144 k-points, bands at 14 k-points, spin-polarised): 50 s on 16 vCPUs (AMD EPYC)."]}}